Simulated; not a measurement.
{"formula": "Hf2PtP", "space_group": "P2_1/m", "property": "Bader charges", "method": {"name": "r²SCAN, with Bader's analysis of the density", "program": "our DFT code", "known_error": "In our tests on over 100 crystals, our DFT code's and VASP's mean charges of an element differed by 0.01 e in the median, and by about 0.3 e at most, in perchlorates, where our DFT code's match a calculation with all the electrons."}, "notes": ["Sites are numbered by element in the order of the structure's list, and are given only where an element's atoms differ by 0.05 e or more.", "A Bader charge is not an oxidation state: in a salt it's usually smaller, and in an alloy it also counts how the atoms share the space.", "Our own script averages the atoms' charges, and gives any maximum of the density on a bond between two like atoms of a non-metal or metalloid to those atoms.", "Electrons between the atoms, as in an electride, count as an atom's unless the density has a maximum there.", "The values leave out spin–orbit coupling."], "values": {"mean_charges_e": {"Hf": 1.74, "Pt": -2.0, "P": -1.47}, "charges_of_unlike_sites_e": {"Hf1": 1.81, "Hf2": 1.66}, "mean_basin_volumes_Å3": {"Hf": 13.6, "Pt": 24.4, "P": 19.6}}, "structure": {"cell": {"a": 5.338, "b": 3.676, "c": 7.698, "beta": 109.57}, "sites": [["Hf", "2e", 0.2177, 0.25, 0.4183], ["Hf", "2e", 0.7222, 0.25, 0.9332], ["Pt", "2e", 0.638, 0.25, 0.2981], ["P", "2e", 0.1169, 0.25, 0.8006]], "relaxed_in": "r²SCAN", "starting_structure": "a calculated one from the Alexandria database"}, "ground_state": {"method": "r²SCAN", "program": "our DFT code", "energy_above_hull_meV_per_atom": 106, "magnetic_order": "none"}, "run_times": {"this_property": ["Our DFT code, r²SCAN single point with Bader charges (8 atoms, 630 k-points): 15 s on 16 vCPUs (AMD EPYC)."]}}